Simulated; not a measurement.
{"fragment": "CH2CH", "formula": "C2H3", "face": "Co(0001)", "about": "Part of a network of reactions for the thermal atomic layer deposition of Co on itself. The slab was cut from the crystal at rev-vdW-DF2's lattice (a = 2.478, c = 4.003 Å), and is 6.0 Å thick, with its lowest 50% of atoms held. It's a magnet in rev-vdW-DF2, with up to 1.7 μB on an atom, and the learned potentials that proposed its structures take no spin. In rev-vdW-DF2's tests of this slab with Cl, CO and an adatom, a finer k-mesh than the energies' moved an energy of adsorption by up to 0.02 eV (1.2%), a wider cell (where the site was the same) by 0.01 eV (0.7%), and more held layers by 0.02 eV (0.9%), where the percentages are of those energies' mean size. r²SCAN+rVV10 makes the clean slab a stronger magnet than rev-vdW-DF2 does (1.80 μB an atom against 1.67), and can stand apart on it: counted from CH₄ and H₂, it puts a C atom 0.67 eV higher, against at most 0.13 on the pure metals without spin.", "method": "Plane-wave PAW DFT. rev-vdW-DF2 made the structures and vibrations, from starts that learned potentials proposed, and r²SCAN+rVV10, optB88-vdW and RPBE are single points on those structures. optB88-vdW is close kin to rev-vdW-DF2, so their agreement shows little, and RPBE has no dispersion, so it binds large fragments too weakly. A star marks what is adsorbed. Each fragment is alone in its cell on a clean face, where a film that grows is crowded and rough. Energies are electronic, with no zero-point energy unless they say so. The slab is Co64, with its lowest 32 atoms held, in a cell of 0.85 nm² by 22.5 Å, with a dipole correction. Its k-mesh is 2×2 shifted for structures and 3×3 shifted for energies, which are extrapolated from a Gaussian smearing of 0.2 eV. Each energy had a search for lower electronic states. rev-vdW-DF2's also tested for a magnet, and the other methods have spin only where it found one. Free molecules and solids were relaxed in rev-vdW-DF2 too, in cells and meshes of their own, and each method has one cutoff for them and the slab. Atoms count as bonded within 1.22 times the sum of their covalent radii plus 0.1 Å, and hollows of different stacking aren't told apart. Wavenumbers are with the slab held still, so by the reduced mass the stretch of a bond to one of its atoms is too low, by up to about half where that atom is much the lighter.", "search": "The learned potential PET-MAD relaxed 40 starts, which were made by docking it at random sites. It then tried 16 changes to the lowest. Another learned potential relaxed 96 more starts. DFT relaxed 5 of the proposed structures.", "known_errors": ["Against 9 binding energies of H, O and small molecules on Ru, Rh and Ir, derived from measurements, the mean absolute error was 0.33 eV (29% of the mean size) in rev-vdW-DF2, 0.49 (43%) in r²SCAN+rVV10, 0.33 (29%) in optB88-vdW and 0.29 (25%) in RPBE. In rev-vdW-DF2, all of them were too strong. RPBE's error is mostly that of NH₃ and two alkanes, which it binds too weakly or not at all. In rev-vdW-DF2, 7 differences between them of over 0.2 eV (0.61 on average) were 25% off, and 100% had the right sign. So rev-vdW-DF2 missed our pass mark (0.2 eV and 25%, with differences under 50% off and 85% right in sign). Trends between faces are barely tested. No measured case had a halogen, a precursor or a large ligand, or was on Mo or a compound.", "A random 75 early fragments were searched again, about three times as hard and from another seed. In rev-vdW-DF2 that found a state over 0.1 eV lower (3% of a mean formation energy) in 6 of them, by at most 0.8 eV. The larger ones among them had had about 50 to 65 starts on PET-MAD, where later ones have 112."], "first_starts_that_became_something_else_on_PET-MAD": {"C2H2* + H*": 1}, "formation_energy_eV": {"reaction": "2 CH4(g) → CH2CH* + 2.5 H2(g)", "rev-vdW-DF2": 1.78, "r²SCAN+rVV10": 2.09, "optB88-vdW": 1.85, "RPBE": 2.7, "range": "0.92 eV, 44% of their mean size (0.31 eV without RPBE)", "signs": "agree"}, "in_rev-vdW-DF2": {"bonded": "C to 3 Co; H to 1 Co; C to 1 Co", "bonds_to_the_slab_Å": {"C1–Co(s)": [1.92, 2.0, 2.02], "H2–Co(s)": [1.8], "C3–Co(s)": [2.1]}, "own_bonds_Å": {"C1–H2": 1.16, "C1–C3": 1.42, "C3–H4": 1.1, "C3–H5": 1.09}, "bader_charge_e": -0.49, "bader_charges_e": {"C1": -0.45, "H2": 0.01, "C3": -0.13, "H4": 0.04, "H5": 0.04}, "work_function_eV": {"clean": 5.21, "with_it": 4.8}, "d_band_centre_of_the_bonded_atoms_when_clean_eV": -1.39, "moment_of_the_cell_μB": {"clean": 106.89, "with_it": 105.41}, "largest_move_of_a_slab_atom_Å": 0.09, "wavenumbers_cm-1": "122 202 290 342 460 610 711 870 949 1199 1216 1423 2362 2981 3052", "structure_Å": "C1 0.00 0.00 1.39; H2 0.00 1.09 1.79; C3 -0.88 -0.85 2.11; H4 -1.62 -0.41 2.80; H5 -0.59 -1.87 2.36; Co(s) -1.35 -0.68 0.08; Co(s) 1.22 -0.66 0.06; Co(s) -0.07 1.50 0.04"}, "run_times": ["a search for a fragment's poses with the learned potential PET-MAD (69 atoms): 123 s on 16 vCPUs (Intel Xeon).", "relaxations with a learned potential, and not DFT (69 atoms): 11 s on one shared H100.", "rev-vdW-DF2 relaxation of a slab, 6 runs (64 to 69 atoms): 82 to 299 s each on 16 vCPUs (AMD EPYC, Intel Xeon).", "rev-vdW-DF2 single point on a slab, with a search for lower electronic states, 3 runs (64 to 69 atoms): 138 to 294 s each on 16 vCPUs (AMD EPYC, Intel Xeon).", "r²SCAN+rVV10 single point on a slab, with a search for lower electronic states, 2 runs (64 to 69 atoms): 241 to 294 s each on 16 vCPUs (AMD EPYC).", "optB88-vdW single point on a slab, with a search for lower electronic states, 2 runs (64 to 69 atoms): 175 to 277 s each on 16 vCPUs (AMD EPYC, Intel Xeon).", "RPBE single point on a slab, with a search for lower electronic states, 2 runs (64 to 69 atoms): 124 to 435 s each on 16 vCPUs (AMD EPYC, Intel Xeon).", "rev-vdW-DF2 force constants of an adsorbate by finite differences in the DFT code (69 atoms): 625 s on 16 vCPUs (AMD EPYC)."]}